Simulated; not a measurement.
{"title": "Infrared bands of the groups that end hydroxylated monoclinic ZrO₂(-111), with 2.3 terminal OH, 2.3 bridging OH and 2.3 H₂O per nm²", "sort": "a face's ending", "surface": "hydroxylated monoclinic ZrO₂(-111), with 2.3 terminal OH, 2.3 bridging OH and 2.3 H₂O per nm²", "series": [{"series": "faces that are ended with OH and H₂O", "what_changes": "the surface", "here": "hydroxylated monoclinic ZrO₂(-111), with 2.3 terminal OH, 2.3 bridging OH and 2.3 H₂O per nm²"}], "method": {"structures": "The slab was cut from the bulk crystal, with 3 trilayers, of which the lowest is held. Water was partly split on it, at places that were sought with the learned potential PET-MAD and ranked in r²SCAN+rVV10. Its back has the same ending, which is held too. r²SCAN+rVV10 in our DFT code relaxed the slab. The periodic cell is 11.97 by 12.18 Å at 114°, with about 10 Å of vacuum along z. For this record each method relaxed all but the 54 held atoms again, in that same cell, by our quasi-Newton optimiser on VASP's forces, to 0.015 eV/Å unless a doubt says otherwise.", "dft": "Plane-wave PAW DFT in VASP 6.6.1, with a cutoff of 520 eV, the Γ point alone, Gaussian smearing of 0.01 eV, a dipole correction, and no spin unless a note says so. A value is r²SCAN+rVV10's unless it names another method.", "vibrations": "Each method's force constants are from central differences of its forces, at ±0.03 Å, or ±0.015 Å for an H on C, N, O, F or another H. Only the atoms whose positions are listed move: the top's ending groups, and usually the atoms that hold them. The others are held in place, and atoms that a translation of the slab relates share their constants.", "bands": "A band gathers nearby modes with one assignment, and gives their summed intensity and their mean wavenumber, weighted by the intensities of r²SCAN+rVV10's modes. Another method's modes, and those with every moving H replaced by D, are matched by overlap, and left out where that is poor. Modes under 300 cm⁻¹ aren't given, nor the slab's own, nor most that are dark because like groups move out of phase. A band's coupling is the kinetic energy that the held neighbours would have as free masses, as a share of its own. It's stated from 4%, where the band is less sure, and the band is left out from 8%, or from 30% for a ligand's own motion. Some that are given still lie among the slab's own phonons, and would mix with them.", "assignments": "Our code makes the assignments, by each bond's share of the potential energy and the bends' kinetic energies. Shares are rough for bends, and for bonds in a ring or a bridge, so a name with a share under half is unsure too. “On” lists a group's bonded neighbours, and a dash says nothing of a bond's order. Symmetric and antisymmetric compare a bridge's bonds to like atoms, and otherwise the like bonds of the atom that is named first. A group is called hydrogen-bonded if its H points towards a C, N, O or F within 2.2 Å, and weakly so within 2.6 Å. Those limits are 2.3 and 2.9 Å for a heavier chalcogen or halogen, and 1.8 and 2.05 Å for a hydride. A force constant is the Cartesian one between the bond's two atoms, along the bond, and not a valence one.", "intensities": "An intensity is the usual double-harmonic one, per mole of cells, for only the named directions of the field. The normal one is from the slope of the whole cell's dipole, so it includes the slab's screening, and is that for a field in the vacuum. The in-plane one sums both directions, from PBEsol's Born charges by perturbation theory, with no dipole correction. These are rough on so few k-points, and what their sum misses zero by is taken off the slab's own heavy atoms.", "anharmonicity": "“With anharmonicity” is an estimate for stretches of H, which takes each bond as a Morse oscillator whose exponent is from DFT's forces at ±0.06 Å, with one exponent for all of a carbon's H. It's rough for hydrogen-bonded groups."}, "known_errors": ["Against 27 measured bands of groups on oxides and nitrides, mostly as powders or films, r²SCAN+rVV10's wavenumbers (with anharmonicity for stretches of H, and otherwise harmonic) are a median 1.5% off, or 27 cm⁻¹, with 11 too high. 25 are within 6%, and the worst is 9% off. Of 24 differences of 20 cm⁻¹ or more between like bands, 19 have the right sign, and their median error is 60%. 2 more measured bands couldn't be matched with a calculated one. 1 hadn't finished, and couldn't turn the verdict. That missed our marks, which were a median of 2.5%, nine in ten within 6%, four signs in five, and differences to 50%.", "Intensities weren't checked on surfaces. In 21 measured bands of 8 small gases, r²SCAN+rVV10's are a median 18% off, and lie between 0.7 and 1.6 times the measured ones, which are themselves unsure by 10 to 20%.", "On 10 structures, letting one more shell of atoms move moved the bands above 1200 cm⁻¹ by a median of under 0.1% (at most 0.9%), and moved or split the lower ones by a median 0.7% (at most 7.4%). The former's intensities of over 10 km/mol changed by a median of under 1% (at most 87%).", "On 10 structures, a cutoff of 800 eV with finer grids (or on a metal a finer k-mesh and semicore shells) moved the bands above 1200 cm⁻¹ by a median 0.4% (at most 0.9%), and moved or split the lower ones by a median 0.2% (at most 2.1%). The former's intensities of over 10 km/mol changed by a median 3% (at most 25%).", "Wavenumbers are unscaled, and are for this one structure at rest, with its periodic images moving in phase. Overtones, Fermi resonances, line widths, temperature, other conformers and sites, and coupling to groups that are held are all left out."], "on_this_surface": {"moving_atoms": "Zr₆H₁₂O₉", "modes_given": "37 of 81", "bands": [{"assignment": "O–H stretch of OH on Zr", "at": "O130 O131 O132", "modes": 3, "harmonic_per_cm": {"r²SCAN+rVV10": 3793, "rev-vdW-DF2": 3666, "PBEsol": 3687}, "with_anharmonicity_per_cm": 3606, "harmonic_with_D_per_cm": 2760, "normal_intensity_km_per_mol": {"r²SCAN+rVV10": 23, "rev-vdW-DF2": 20, "PBEsol": 23}, "in_plane_intensity_km_per_mol": {"PBEsol": 26}, "bond_Å": {"r²SCAN+rVV10": 0.963, "rev-vdW-DF2": 0.973, "PBEsol": 0.973}, "force_constant_eV_per_Å2": 49.2}, {"assignment": "free O–H stretch of hydrogen-bonded OH₂ on Zr", "at": "O133 O134 O135", "modes": 3, "harmonic_per_cm": {"r²SCAN+rVV10": 3719, "rev-vdW-DF2": 3596, "PBEsol": 3622}, "with_anharmonicity_per_cm": 3531, "harmonic_with_D_per_cm": 2706, "normal_intensity_km_per_mol": {"r²SCAN+rVV10": 0.6, "rev-vdW-DF2": 0.6, "PBEsol": 1.0}, "in_plane_intensity_km_per_mol": {"PBEsol": 360}, "bond_Å": {"r²SCAN+rVV10": 0.968, "rev-vdW-DF2": 0.979, "PBEsol": 0.978}, "force_constant_eV_per_Å2": 46.8}, {"assignment": "O–H stretch of hydrogen-bonded OH on two Zr", "at": "O124 O125 O126", "modes": 3, "harmonic_per_cm": {"r²SCAN+rVV10": 3543, "rev-vdW-DF2": 3387, "PBEsol": 3286}, "with_anharmonicity_per_cm": 3328, "harmonic_with_D_per_cm": 2579, "normal_intensity_km_per_mol": {"r²SCAN+rVV10": 43, "rev-vdW-DF2": 42, "PBEsol": 50}, "in_plane_intensity_km_per_mol": {"PBEsol": 2500}, "bond_Å": {"r²SCAN+rVV10": 0.976, "rev-vdW-DF2": 0.989, "PBEsol": 0.996}, "force_constant_eV_per_Å2": 43.3, "hydrogen_bond": "2.13 Å from H to O"}, {"assignment": "O–H stretch of hydrogen-bonded OH₂ on Zr", "at": "O133 O134 O135", "modes": 3, "harmonic_per_cm": {"r²SCAN+rVV10": 2912, "rev-vdW-DF2": 2789, "PBEsol": 2622}, "range_per_cm": [2912, 2923], "with_anharmonicity_per_cm": 2578, "harmonic_with_D_per_cm": 2123, "normal_intensity_km_per_mol": {"r²SCAN+rVV10": 17, "rev-vdW-DF2": 18, "PBEsol": 23}, "in_plane_intensity_km_per_mol": {"PBEsol": 7000}, "bond_Å": {"r²SCAN+rVV10": 1.009, "rev-vdW-DF2": 1.022, "PBEsol": 1.035}, "force_constant_eV_per_Å2": 30.4, "hydrogen_bond": "1.65 Å from H to O"}, {"assignment": "scissor of OH₂ on Zr", "at": "O133 O134 O135", "modes": 3, "harmonic_per_cm": {"r²SCAN+rVV10": 1660, "rev-vdW-DF2": 1618, "PBEsol": 1604}, "harmonic_with_D_per_cm": 1209, "normal_intensity_km_per_mol": {"r²SCAN+rVV10": 11, "rev-vdW-DF2": 12, "PBEsol": 10}, "in_plane_intensity_km_per_mol": {"PBEsol": 230}}, {"assignment": "wag of OH₂ on Zr", "at": "O133 O134 O135", "share_percent": 48, "mixed_with": "rock of OH₂ on Zr (43%)", "modes": 3, "harmonic_per_cm": {"r²SCAN+rVV10": 1053, "rev-vdW-DF2": 1038, "PBEsol": 1087}, "range_per_cm": [1048, 1053], "harmonic_with_D_per_cm": 766, "normal_intensity_km_per_mol": {"r²SCAN+rVV10": 210, "rev-vdW-DF2": 190, "PBEsol": 170}, "in_plane_intensity_km_per_mol": {"PBEsol": 280}}, {"assignment": "bend of OH on two Zr", "at": "O124 O125 O126", "modes": 3, "harmonic_per_cm": {"r²SCAN+rVV10": 910, "rev-vdW-DF2": 906, "PBEsol": 949}, "harmonic_with_D_per_cm": 663, "normal_intensity_km_per_mol": {"r²SCAN+rVV10": 12, "rev-vdW-DF2": 9.2, "PBEsol": 5.1}, "in_plane_intensity_km_per_mol": {"PBEsol": 310}}, {"assignment": "bend of OH on two Zr", "at": "O124 O125 O126", "modes": 3, "harmonic_per_cm": {"r²SCAN+rVV10": 753, "rev-vdW-DF2": 757, "PBEsol": 806}, "range_per_cm": [744, 753], "harmonic_with_D_per_cm": 563, "normal_intensity_km_per_mol": {"r²SCAN+rVV10": 250, "rev-vdW-DF2": 160, "PBEsol": 110}, "in_plane_intensity_km_per_mol": {"PBEsol": 430}}, {"assignment": "rock of OH₂ on Zr", "at": "O133 O134 O135", "share_percent": 39, "mixed_with": "wag of OH₂ on Zr (35%); bend of OH on two Zr (17%)", "modes": 1, "harmonic_per_cm": {"r²SCAN+rVV10": 705, "rev-vdW-DF2": 692, "PBEsol": 698}, "harmonic_with_D_per_cm": 523, "normal_intensity_km_per_mol": {"r²SCAN+rVV10": 76, "rev-vdW-DF2": 120, "PBEsol": 120}, "in_plane_intensity_km_per_mol": {"PBEsol": 210}}, {"assignment": "bend of OH on Zr", "at": "O130 O131 O132", "share_percent": 73, "modes": 3, "harmonic_per_cm": {"r²SCAN+rVV10": 688, "rev-vdW-DF2": 678, "PBEsol": 673}, "range_per_cm": [680, 688], "harmonic_with_D_per_cm": 528, "normal_intensity_km_per_mol": {"r²SCAN+rVV10": 39, "rev-vdW-DF2": 40, "PBEsol": 100}, "in_plane_intensity_km_per_mol": {"PBEsol": 350}}, {"assignment": "torsion of OH on Zr", "at": "O130 O131 O132", "modes": 3, "harmonic_per_cm": {"r²SCAN+rVV10": 575, "rev-vdW-DF2": 572, "PBEsol": 593}, "harmonic_with_D_per_cm": 429, "normal_intensity_km_per_mol": {"r²SCAN+rVV10": 0.1, "rev-vdW-DF2": 0.3, "PBEsol": 0.5}, "in_plane_intensity_km_per_mol": {"PBEsol": 120}}, {"assignment": "torsion of OH₂ on Zr", "at": "O133 O134 O135", "modes": 3, "harmonic_per_cm": {"r²SCAN+rVV10": 518, "rev-vdW-DF2": 515, "PBEsol": 526}, "range_per_cm": [513, 518], "harmonic_with_D_per_cm": 376, "normal_intensity_km_per_mol": {"r²SCAN+rVV10": 37, "rev-vdW-DF2": 29, "PBEsol": 41}, "in_plane_intensity_km_per_mol": {"PBEsol": 130}}, {"assignment": "Zr–O stretch of OH on Zr", "at": "O130 O131 O132", "coupling_percent": 7, "modes": 3, "harmonic_per_cm": {"r²SCAN+rVV10": 481, "rev-vdW-DF2": 464, "PBEsol": 461}, "range_per_cm": [473, 481], "harmonic_with_D_per_cm": 458, "normal_intensity_km_per_mol": {"r²SCAN+rVV10": 56, "rev-vdW-DF2": 61, "PBEsol": 50}, "in_plane_intensity_km_per_mol": {"PBEsol": 36}, "bond_Å": {"r²SCAN+rVV10": 2.11, "rev-vdW-DF2": 2.124, "PBEsol": 2.123}, "force_constant_eV_per_Å2": 8.7}], "strongest_left_out_for_their_coupling": ["antisymmetric Zr–O stretch of OH on two Zr", "symmetric Zr–O stretch of OH on two Zr", "Zr–O stretch of OH₂ on Zr"], "agreement": "rev-vdW-DF2's wavenumbers lie a mean 2.1% below r²SCAN+rVV10's, and it agrees on the order of 14 of 14 pairs of bands 20 to 200 cm⁻¹ apart. PBEsol's wavenumbers lie a mean 1.1% below r²SCAN+rVV10's, and it agrees on the order of 14 of 14 pairs of bands 20 to 200 cm⁻¹ apart.", "positions_Å": "Zr103 2.02 5.73 13.62; Zr104 7.67 2.02 13.62; Zr105 13.32 -1.68 13.62; Zr112 4.52 3.30 13.79; Zr113 10.17 -0.40 13.79; Zr114 -1.13 7.01 13.79; O124 0.41 2.74 15.03; O125 11.71 -4.67 15.03; O126 6.06 -0.97 15.03; H127 0.92 3.45 15.45; H128 6.57 -0.25 15.45; H129 12.22 -3.96 15.45; O130 1.67 5.43 15.68; O131 12.97 -1.98 15.68; O132 7.32 1.73 15.68; O133 5.22 3.29 16.00; O134 10.87 -0.41 16.00; O135 -0.43 7.00 16.00; H136 0.37 6.38 16.03; H137 6.02 2.68 16.03; H138 11.67 -1.02 16.03; H139 5.59 4.18 16.11; H140 11.24 0.48 16.11; H141 -0.06 7.89 16.11; H142 13.76 -1.99 16.23; H143 8.11 1.72 16.23; H144 2.46 5.42 16.23"}, "run_times": ["r²SCAN+rVV10 relaxation in VASP, after a rough warm-up in PBEsol, 2 runs (144 atoms): 1,557 to 10,929 s each on 32 vCPUs (AMD EPYC).", "r²SCAN+rVV10 force constants and dipole derivatives by finite differences in VASP, after a rough warm-up in PBEsol, 3 runs (144 atoms): 6,440 to 17,728 s each on 32 vCPUs (AMD EPYC).", "rev-vdW-DF2 relaxation in VASP, after a rough warm-up in PBEsol, 2 runs (144 atoms): 1,554 to 21,540 s each on 16 vCPUs (AMD EPYC).", "rev-vdW-DF2 force constants and dipole derivatives by finite differences in VASP, after a rough warm-up in PBEsol, 3 runs (144 atoms): 3,632 to 9,390 s each on 16 vCPUs (AMD EPYC).", "PBEsol relaxation in VASP, after a rough warm-up in PBEsol, 2 runs (144 atoms): 861 to 8,967 s each on 16 vCPUs (AMD EPYC, Intel Xeon).", "PBEsol force constants and dipole derivatives by finite differences in VASP, after a rough warm-up in PBEsol, 3 runs (144 atoms): 2,963 to 4,092 s each on 16 vCPUs (AMD EPYC, Intel Xeon).", "PBEsol Born charges by perturbation theory in VASP, after a rough warm-up in PBEsol (144 atoms): 9,447 s on 16 vCPUs (AMD EPYC)."]}